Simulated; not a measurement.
{"formula": "Sr2CuTaO6", "space_group": "C2/m", "property": "refractive index and optical absorption", "method": {"name": "r²SCAN by independent particles, moved to HSE06's gap, without excitons, local fields, phonons or spin–orbit coupling", "program": "dft"}, "notes": ["The onsets share the error of HSE06's gap. In our one test on a compound with trivalent Cu, Ag or Au, the mixed-valent AgO, HSE06's gap was a few tenths of an eV narrower than the measured one, though it often overstates other metals' gaps between d levels.", "Coordinates of k are in the reciprocal axes of the conventional cell.", "The remaining notes are on the crystal's structure and ground state.", "In our tests on oxides and fluorides of Cu or Ag that is beyond divalent, the gap in r²SCAN was typically 45 to 65% narrower than HSE06's, which may itself be too wide."], "caution": "Some of these results are doubtful; see the notes after them.", "values": {"refractive_index_at_long_wavelengths": 2.46, "electronic_permittivity": 6.05, "refractive_index_at_589_nm": 3.25, "refractive_index_at_589_nm_by_polarisation": {"nearly perpendicular to the bc plane": 2.21, "along b": 3.6, "at 10° from c": 3.73}, "birefringence_at_long_wavelengths": 0.61, "birefringence_at_589_nm": 1.524, "abbe_number": null, "onset_of_direct_absorption_at_1_per_μm_eV": 1.86, "onset_above_band_gap_eV": 0.22, "onset_of_direct_absorption_at_10_per_μm_eV": 2.21, "direct_absorption_at_589_nm_per_μm": 4.9, "efficiency_of_an_ideal_solar_cell_0.5_μm_thick_by_direct_absorption_percent": 22.6}, "structure": {"cell": {"a": 10.465, "b": 5.33, "c": 5.331, "beta": 120.96}, "sites": [["Sr", "4i", 0.2502, 0, 0.7323], ["Cu", "2a", 0, 0, 0], ["Ta", "2d", 0, 0.5, 0.5], ["O", "4i", 0.2856, 0, 0.2241], ["O", "8j", 0.0386, 0.2404, 0.2777]], "relaxed_in": "r²SCAN", "starting_structure": "a calculated one from the Alexandria database"}, "ground_state": {"method": "r²SCAN", "program": "dft", "energy_above_hull_meV_per_atom": 63, "magnetic_order": "none"}, "notes_on_the_results": {"notes": ["The shift to HSE06's gap, of 1.06 eV, is probably set by d or f levels. It would then be false for the other transitions, and this spectrum far from the real one.", "Every transition is moved up by 1.06 eV, which makes the least direct gap 1.64 eV, as in HSE06. That is also its band gap, to within 0.02 eV.", "The transition across r²SCAN's least direct gap, at the zone-boundary point k = (1, 0, 0), is forbidden or nearly so: its Kane energy 2|p|²/m is under 0.01 eV. No transition at that point up to 3.0 eV higher has a mean Kane energy of 1 eV.", "Some polarisation reaches 1 per μm at 1.82 eV, and at 2.07 eV all of them do, a spread of 0.25 eV. The first polarisation lies at 5° from c and the last perpendicular to the bc plane, 85° apart.", "Up to 9 eV, the mean ε₂, smoothed by 0.1 eV, has peaks of 8.5 at 2.7 eV, 2.1 at 4.7 eV and 6.6 at 7.2 eV.", "Light of 589 nm lies above the direct gap, so the index there is the real part of a complex one, which we haven't tested and which can change fast with the wavelength. The mean index rises by 0.0476 from 656 to 486 nm, for an Abbe number of 47.5, which doesn't count, since the crystal absorbs at or near those wavelengths.", "Sunlight (AM1.5G) offers 24.5 mA/cm² above the band gap of 1.63 eV, of which a film 500 nm thick on a mirror, with no reflection at its front, absorbs 18.5. With only the radiative loss of a perfect absorber with that gap, a film's efficiency would be 22.6%. That is as uncertain as the absorption near the edge.", "The shift exceeds the gap that it corrects, so the strength of the absorption near the edge is uncertain.", "If this gap lies between the filled and the empty d levels of Cu, HSE06 may overstate it, since in pyrite it sets such levels over 1 eV farther apart than GW does (Zhang and Jiang, 2021, Front. Chem. 9, 747972). The onsets would then be too high, and the index too low.", "In hindsight, the test on AgO probably shows no error of HSE06's."], "on_the_method": {"known_error": "In our test on pyrite, in which so large a shift was set by d levels, this method put the edge of absorption over 1 eV too high."}}, "run_times": {"this_property": ["HSE06 single point with band energies (10 atoms, 5×5×5 k-mesh, bands at 8 k-points): 23 s on 16 vCPUs (AMD EPYC).", "r²SCAN single point with independent-particle optics (10 atoms, 245 k-points, 88 bands, k·p interpolation between the k-points): 55 s on 4 vCPUs (AMD EPYC).", "r²SCAN single point with independent-particle optics (10 atoms, 245 k-points, 1 k-point for the optics, 29 empty bands): 21 s on 4 vCPUs (AMD EPYC).", "Together these used 11 vCPU-minutes."]}}